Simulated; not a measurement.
{"material": "amorphous La₀.₇Al₀.₃O₀.₉₁N₀.₃₉ on monolayer MoTe₂", "family": "amorphous insulators on monolayer channels", "design": {"channel": "MoTe2", "host": "La", "guest": "Al", "share": 0.3, "nitrogen": 0.3}, "what": "one periodic stack of amorphous La₀.₇Al₀.₃O₀.₉₁N₀.₃₉ and monolayer MoTe₂, with two interfaces", "formula": "Al18La42Mo12H8N24O58Te24", "method": "A stack is periodic, with one perfect trigonal prismatic sheet of 12 formula units between the two faces of a film of the insulator. The film was melted and quenched alone by the learned potential PET-MAD, with every mass set to 25 u, and four hydrogens on each face, which extra anions balance (two H₂O in an oxide). Restraints kept it within 21 Å, the anions apart, and each hydrogen on an anion near its face. That potential, with D3's dispersion, laid the sheet on the film and set the stack's height. Then r²SCAN+rVV10 relaxed its atoms for up to about eight steps at Γ, and r²SCAN at one other k-point lined up the sheet and the film's middle by the potentials at their atoms. The insulator's edges are medians over 6 cells of the glass alone, which PET-MAD quenched and r²SCAN relaxed. They are from PBE0 with 1/ε∞ of exact exchange, in one snapshot of PET-MAD's zero-point and 300 K vibrations. The sheet is cut from the 2H crystal, as r²SCAN+rVV10 relaxes that. Its edges are the free sheet's in HSE06, each moved as spin–orbit coupling moves r²SCAN's. The code is our DFT code, but for the crystal, the spin–orbit shifts and the glass's ε∞, which are VASP's.", "check_against_measurements": {"summary": "This method failed its check, against 20 barriers for holes by photoemission on MoS₂ and WS₂ of one or more layers. A change of insulator was 1.31 eV off (root mean square), where 0.5 was allowed and predicting no change gives 1.28. The values were 1.0 eV off, and the worst, one each of TiO₂ and ZnO, 2.5 eV. Three changes of channel on silica were 0.95 eV off, against 0.57. Six conduction edges by internal photoemission were from 0.4 eV too low to 1.4 eV too high. These figures are from before hydrogen was tethered to the anions in the melt. The channel's gap, which the barrier for electrons subtracts, is unchecked, as are the density, the permittivity and the bonds.", "properties": {}}, "caveats": ["The barriers rest on the dipoles of the film's faces, which the potential and the assumed amount of hydrogen set, and the standard errors leave that out. The potential feels no long-range field, and nothing keeps a film unpolarised. So a stack's barriers are for the film's middle, between faces whose own can differ by 2 eV. An insulator that is grown on a sheet may meet it quite differently, and its screening of the sheet's gap isn't included.", "A stack has a gap if r²SCAN gives it over 0.3 eV at its one k-point. The others are averaged in, and the mean is unsound if they are the majority.", "By our own rule, a cell is partly crystallised if its cations' strongest Bragg peak is over half a perfect crystal's. Glassy ones have 0.15 to 0.4 of it, and some lie between.", "The hybrid's gaps of these glasses can miss those of real films by about 2 eV either way. Silica's is 9.9 eV against a measured 8.9 (Afanas'ev and Stesmans, 2000).", "The quick quench leaves defects in some films, such as molecules of water, or silicon with under four anions."], "this_stack": {"electron_barrier_ev": null, "hole_barrier_ev": null, "r2scan_gap_at_one_k_point_ev": 0.244}, "mean_of_all_stacks": {"electron_barrier_ev": null, "hole_barrier_ev": null, "percent_with_a_gap": 25.0}, "partly_crystallised": false, "strongest_bragg_peak_of_the_cations": 0.257, "closest_pair_across_without_hydrogen": {"atoms": "Te–O", "angstrom": 2.81}, "hydrogens_on_no_anion": 0, "oxygens_with_two_or_more_hydrogens": 0, "quench_ps": 15.6, "structure_from_learned_potential": {"lattice_angstrom": [[12.271, 0.0, 0.0], [-6.135, 10.627, 0.0], [0.0, 0.0, 26.149]], "sites_fractional": [["Mo", 0.1747, 0.6558, 0.0667], ["Te", 0.8387, 0.3186, 0.9991], ["Te", 0.8371, 0.3222, 0.1311], ["Mo", 0.341, 0.9886, 0.0657], ["Te", 0.01, 0.656, 0.997], ["Te", 0.006, 0.6566, 0.134], ["Mo", 0.173, 0.1557, 0.0658], ["Te", 0.8388, 0.8197, 0.9946], ["Te", 0.8387, 0.8214, 0.1328], ["Mo", 0.3402, 0.4898, 0.0669], ["Te", 0.0068, 0.1549, 0.9959], ["Te", 0.0036, 0.151, 0.1323], ["Mo", 0.5047, 0.8218, 0.0654], ["Te", 0.1752, 0.4905, 0.9977], ["Te", 0.173, 0.4878, 0.1351], ["Mo", 0.5077, 0.3205, 0.0662], ["Te", 0.1741, 0.9896, 0.9971], ["Te", 0.1721, 0.9871, 0.1326], ["Mo", 0.6732, 0.6546, 0.0646], ["Te", 0.3419, 0.323, 0.9998], ["Te", 0.3402, 0.3221, 0.1355], ["Mo", 0.8374, 0.9862, 0.0639], ["Te", 0.5044, 0.6543, 0.9967], ["Te", 0.5086, 0.6575, 0.1342], ["Mo", 0.6675, 0.1504, 0.0647], ["Te", 0.3382, 0.8217, 0.9964], ["Te", 0.3397, 0.8222, 0.1354], ["Mo", 0.8394, 0.4919, 0.0648], ["Te", 0.5043, 0.1542, 0.9959], ["Te", 0.5062, 0.1541, 0.1347], ["Mo", 0.0045, 0.8209, 0.0644], ["Te", 0.6708, 0.4864, 0.9963], ["Te", 0.6728, 0.4892, 0.1337], ["Mo", 0.0097, 0.3225, 0.0655], ["Te", 0.6696, 0.9854, 0.9958], ["Te", 0.6727, 0.9879, 0.1337], ["La", 0.2213, 0.1718, 0.3072], ["N", 0.226, 0.3981, 0.6385], ["Al", 0.682, 0.3031, 0.6908], ["N", 0.9987, 0.6375, 0.7948], ["N", 0.0099, 0.4902, 0.5035], ["La", 0.8805, 0.7274, 0.828], ["N", 0.1027, 0.9471, 0.854], ["O", 0.8513, 0.7241, 0.3954], ["O", 0.113, 0.5522, 0.7136], ["Al", 0.3074, 0.3139, 0.619], ["O", 0.0681, 0.4072, 0.8761], ["La", 0.5104, 0.9634, 0.4118], ["O", 0.194, 0.157, 0.5916], ["O", 0.9023, 0.9557, 0.4608], ["N", 0.5038, 0.7104, 0.7203], ["O", 0.2774, 0.711, 0.6113], ["O", 0.8063, 0.9998, 0.2569], ["La", 0.3663, 0.5188, 0.4264], ["O", 0.0924, 0.9679, 0.2635], ["La", 0.0034, 0.1816, 0.5944], ["Al", 0.5175, 0.3922, 0.716], ["O", 0.6903, 0.2027, 0.5237], ["O", 0.4458, 0.3948, 0.4631], ["O", 0.6636, 0.965, 0.353], ["Al", 0.797, 0.5708, 0.6696], ["La", 0.4725, 0.7676, 0.3105], ["N", 0.9196, 0.2055, 0.3326], ["O", 0.4171, 0.4645, 0.8709], ["O", 0.3035, 0.2022, 0.8709], ["O", 0.013, 0.1803, 0.6869], ["La", 0.5088, 0.1247, 0.2765], ["O", 0.8813, 0.6192, 0.6067], ["O", 0.5664, 0.1466, 0.3585], ["La", 0.5121, 0.3475, 0.8416], ["La", 0.8397, 0.428, 0.5648], ["La", 0.5229, 0.4947, 0.2907], ["Al", 0.3043, 0.8704, 0.6178], ["La", 0.9482, 0.3352, 0.6998], ["O", 0.905, 0.9332, 0.7937], ["Al", 0.7527, 0.1075, 0.4985], ["O", 0.4319, 0.2698, 0.2827], ["Al", 0.8617, 0.483, 0.7724], ["O", 0.8551, 0.6316, 0.9023], ["N", 0.8318, 0.4573, 0.7022], ["La", 0.8432, 0.5009, 0.2616], ["O", 0.1293, 0.276, 0.2527], ["Al", 0.067, 0.0493, 0.8119], ["Al", 0.9594, 0.2756, 0.8382], ["O", 0.9638, 0.711, 0.2954], ["O", 0.2382, 0.8763, 0.7551], ["N", 0.3362, 0.7268, 0.8408], ["O", 0.7185, 0.5929, 0.2509], ["La", 0.778, 0.8647, 0.5363], ["La", 0.1705, 0.5043, 0.5641], ["O", 0.6656, 0.3162, 0.431], ["La", 0.3538, 0.0762, 0.7181], ["O", 0.7076, 0.1728, 0.7026], ["N", 0.8998, 0.3557, 0.793], ["La", 0.2806, 0.904, 0.8368], ["N", 0.4362, 0.1406, 0.4753], ["N", 0.1512, 0.8769, 0.6291], ["La", 0.7163, 0.5248, 0.4308], ["O", 0.8166, 0.1717, 0.8698], ["Al", 0.1307, 0.9853, 0.5816], ["N", 0.4111, 0.9577, 0.5649], ["La", 0.3036, 0.5958, 0.6811], ["La", 0.1577, 0.4499, 0.3196], ["O", 0.7409, 0.277, 0.2766], ["Al", 0.3389, 0.984, 0.5079], ["Al", 0.5421, 0.4719, 0.5191], ["Al", 0.5981, 0.2554, 0.4918], ["Al", 0.5339, 0.3596, 0.6223], ["N", 0.8842, 0.7424, 0.6893], ["O", 0.1053, 0.4092, 0.4133], ["N", 0.6403, 0.952, 0.4724], ["N", 0.0167, 0.4597, 0.2541], ["O", 0.4869, 0.731, 0.3995], ["Al", 0.9646, 0.7849, 0.6233], ["O", 0.8039, 0.0723, 0.5569], ["La", 0.0676, 0.9144, 0.4376], ["O", 0.4565, 0.4268, 0.7691], ["O", 0.3058, 0.0471, 0.3349], ["La", 0.1706, 0.6487, 0.4368], ["N", 0.1854, 0.9829, 0.5157], ["La", 0.142, 0.5607, 0.81], ["O", 0.5734, 0.4549, 0.3686], ["N", 0.0989, 0.7686, 0.3896], ["Al", 0.9447, 0.6746, 0.3614], ["La", 0.0781, 0.7205, 0.7116], ["La", 0.6073, 0.0874, 0.6064], ["O", 0.6525, 0.4127, 0.5181], ["O", 0.3024, 0.3828, 0.3459], ["N", 0.6245, 0.5006, 0.6667], ["O", 0.6771, 0.7399, 0.8555], ["O", 0.2608, 0.4831, 0.7688], ["O", 0.4399, 0.082, 0.8033], ["La", 0.9034, 0.2276, 0.2425], ["O", 0.8594, 0.5061, 0.3595], ["O", 0.6483, 0.2918, 0.8805], ["N", 0.0484, 0.188, 0.8288], ["La", 0.2794, 0.2112, 0.5045], ["O", 0.2571, 0.662, 0.3461], ["O", 0.6437, 0.7254, 0.3179], ["La", 0.5803, 0.9283, 0.7248], ["La", 0.1995, 0.8368, 0.3093], ["O", 0.9523, 0.3465, 0.6082], ["O", 0.4134, 0.9098, 0.2837], ["O", 0.1862, 0.1377, 0.4137], ["O", 0.637, 0.629, 0.4936], ["La", 0.8363, 0.8094, 0.2752], ["La", 0.7873, 0.2855, 0.3688], ["La", 0.214, 0.3325, 0.8885], ["O", 0.3318, 0.8602, 0.4654], ["O", 0.872, 0.2191, 0.4553], ["Al", 0.8114, 0.0334, 0.3221], ["O", 0.3667, 0.5666, 0.2625], ["N", 0.6282, 0.2813, 0.6234], ["La", 0.4508, 0.7929, 0.5295], ["O", 0.8901, 0.9624, 0.3528], ["O", 0.7428, 0.4854, 0.811], ["N", 0.9538, 0.9178, 0.5937], ["La", 0.6424, 0.7114, 0.6596], ["La", 0.0002, 0.1498, 0.4098], ["O", 0.5683, 0.2846, 0.7385], ["O", 0.1561, 0.0813, 0.7534], ["O", 0.4235, 0.9536, 0.6695], ["N", 0.3849, 0.281, 0.6734], ["O", 0.7424, 0.9245, 0.6858], ["O", 0.5964, 0.7822, 0.5855], ["La", 0.7095, 0.8193, 0.405], ["O", 0.6491, 0.9771, 0.8069], ["La", 0.9406, 0.9659, 0.7037], ["La", 0.4633, 0.6191, 0.806], ["N", 0.4386, 0.38, 0.5716], ["N", 0.3027, 0.5988, 0.4937], ["La", 0.218, 0.293, 0.7318], ["La", 0.445, 0.2369, 0.3923], ["La", 0.8469, 0.4545, 0.8879], ["O", 0.0956, 0.2955, 0.5118], ["La", 0.7958, 0.9804, 0.8569], ["Al", 0.0185, 0.361, 0.4729], ["La", 0.6664, 0.1802, 0.8114], ["H", 0.1029, 0.972, 0.2268], ["H", 0.0866, 0.519, 0.2295], ["H", 0.181, 0.3182, 0.2234], ["H", 0.3552, 0.5737, 0.2264], ["H", 0.4087, 0.7764, 0.8661], ["H", 0.0813, 0.9456, 0.8918], ["H", 0.2437, 0.1112, 0.8694], ["H", 0.6549, 0.6924, 0.887]]}, "structure_after_r2scan": {"lattice_angstrom": [[12.271, 0.0, 0.0], [-6.135, 10.627, 0.0], [0.0, 0.0, 26.149]], "sites_fractional": [["Mo", 0.1924, 0.6393, 0.064], ["Te", 0.8605, 0.3021, 0.9954], ["Te", 0.8569, 0.307, 0.1266], ["Mo", 0.3624, 0.9731, 0.0633], ["Te", 0.0312, 0.6427, 0.9919], ["Te", 0.0245, 0.6397, 0.1316], ["Mo", 0.1915, 0.1391, 0.0629], ["Te", 0.8597, 0.8056, 0.9919], ["Te", 0.86, 0.8067, 0.1307], ["Mo", 0.3649, 0.4751, 0.0634], ["Te", 0.0277, 0.1389, 0.9926], ["Te", 0.0247, 0.1362, 0.1319], ["Mo", 0.526, 0.8029, 0.063], ["Te", 0.1969, 0.475, 0.9957], ["Te", 0.1948, 0.4723, 0.1318], ["Mo", 0.5262, 0.3013, 0.0624], ["Te", 0.1953, 0.973, 0.9945], ["Te", 0.1925, 0.9711, 0.1304], ["Mo", 0.6931, 0.641, 0.0622], ["Te", 0.3604, 0.3059, 0.9947], ["Te", 0.3609, 0.3048, 0.1316], ["Mo", 0.8607, 0.9737, 0.0621], ["Te", 0.5264, 0.6393, 0.9929], ["Te", 0.5295, 0.6401, 0.1328], ["Mo", 0.6862, 0.1342, 0.061], ["Te", 0.3595, 0.805, 0.9945], ["Te", 0.3607, 0.8051, 0.1324], ["Mo", 0.8621, 0.478, 0.0604], ["Te", 0.5237, 0.1367, 0.9913], ["Te", 0.5269, 0.1379, 0.1321], ["Mo", 0.0247, 0.8038, 0.0614], ["Te", 0.6895, 0.4728, 0.9935], ["Te", 0.6939, 0.4723, 0.1298], ["Mo", 0.03, 0.3042, 0.0628], ["Te", 0.6907, 0.9685, 0.9933], ["Te", 0.6927, 0.9726, 0.131], ["La", 0.2111, 0.1721, 0.3048], ["N", 0.2223, 0.4055, 0.6397], ["Al", 0.6767, 0.311, 0.6953], ["N", 0.0025, 0.6489, 0.7961], ["N", 0.003, 0.4916, 0.5038], ["La", 0.8909, 0.7381, 0.8354], ["N", 0.1067, 0.966, 0.8574], ["O", 0.8319, 0.7146, 0.3827], ["O", 0.1207, 0.5476, 0.7219], ["Al", 0.3048, 0.3221, 0.6205], ["O", 0.0526, 0.4096, 0.8835], ["La", 0.5021, 0.9644, 0.4125], ["O", 0.1906, 0.1638, 0.5942], ["O", 0.8949, 0.9489, 0.4616], ["N", 0.4927, 0.713, 0.7212], ["O", 0.2648, 0.7143, 0.6106], ["O", 0.8047, 0.9935, 0.2575], ["La", 0.3604, 0.5199, 0.4269], ["O", 0.0828, 0.9642, 0.264], ["La", 0.0001, 0.1882, 0.5972], ["Al", 0.5152, 0.4053, 0.7169], ["O", 0.6854, 0.2072, 0.5256], ["O", 0.4389, 0.3979, 0.4642], ["O", 0.659, 0.9675, 0.3527], ["Al", 0.795, 0.5784, 0.6712], ["La", 0.4624, 0.7685, 0.3104], ["N", 0.917, 0.2045, 0.3315], ["O", 0.4421, 0.4889, 0.8768], ["O", 0.309, 0.2206, 0.858], ["O", 0.0068, 0.1866, 0.6886], ["La", 0.4997, 0.1284, 0.2773], ["O", 0.8795, 0.6247, 0.6081], ["O", 0.5573, 0.1469, 0.359], ["La", 0.5263, 0.375, 0.8406], ["La", 0.8351, 0.4316, 0.5667], ["La", 0.5122, 0.4939, 0.2905], ["Al", 0.2968, 0.8755, 0.6173], ["La", 0.9408, 0.3371, 0.7041], ["O", 0.9065, 0.934, 0.7958], ["Al", 0.7465, 0.1119, 0.4995], ["O", 0.4176, 0.2691, 0.2776], ["Al", 0.8618, 0.4938, 0.776], ["O", 0.8792, 0.6404, 0.9111], ["N", 0.8298, 0.4664, 0.7058], ["La", 0.8347, 0.4941, 0.2607], ["O", 0.1268, 0.2774, 0.2491], ["Al", 0.0646, 0.06, 0.8133], ["Al", 0.9506, 0.2787, 0.8434], ["O", 0.9636, 0.7022, 0.2924], ["O", 0.2095, 0.8925, 0.7532], ["N", 0.3381, 0.7414, 0.8347], ["O", 0.7104, 0.5865, 0.251], ["La", 0.7761, 0.8721, 0.5386], ["La", 0.1632, 0.5064, 0.5626], ["O", 0.6624, 0.3187, 0.4317], ["La", 0.348, 0.0838, 0.7154], ["O", 0.7018, 0.1821, 0.7109], ["N", 0.8934, 0.3652, 0.7997], ["La", 0.2708, 0.9083, 0.8325], ["N", 0.4322, 0.1452, 0.4764], ["N", 0.1464, 0.882, 0.63], ["La", 0.708, 0.5252, 0.4287], ["O", 0.8064, 0.1735, 0.8736], ["Al", 0.1268, 0.992, 0.5838], ["N", 0.4077, 0.9641, 0.5656], ["La", 0.302, 0.6085, 0.6771], ["La", 0.1476, 0.4472, 0.3193], ["O", 0.7331, 0.2713, 0.2742], ["Al", 0.334, 0.9902, 0.5089], ["Al", 0.5374, 0.4764, 0.5193], ["Al", 0.5942, 0.2601, 0.4925], ["Al", 0.5309, 0.3666, 0.6238], ["N", 0.8841, 0.7487, 0.6905], ["O", 0.0953, 0.4106, 0.4124], ["N", 0.6339, 0.9561, 0.4732], ["N", 0.0084, 0.4498, 0.2445], ["O", 0.4745, 0.7356, 0.3998], ["Al", 0.9616, 0.7914, 0.6248], ["O", 0.8025, 0.0778, 0.5567], ["La", 0.0664, 0.9158, 0.44], ["O", 0.4632, 0.4532, 0.7687], ["O", 0.2958, 0.0491, 0.336], ["La", 0.1653, 0.6508, 0.436], ["N", 0.1815, 0.9901, 0.5178], ["La", 0.1383, 0.5661, 0.8155], ["O", 0.559, 0.4499, 0.3684], ["N", 0.0865, 0.7657, 0.3905], ["Al", 0.9377, 0.668, 0.3588], ["La", 0.0732, 0.7202, 0.7111], ["La", 0.6007, 0.0908, 0.6078], ["O", 0.6477, 0.4176, 0.5184], ["O", 0.2888, 0.3818, 0.3457], ["N", 0.6235, 0.5091, 0.6668], ["O", 0.6837, 0.7441, 0.8586], ["O", 0.2508, 0.4585, 0.7992], ["O", 0.4411, 0.0632, 0.7936], ["La", 0.8977, 0.2207, 0.2426], ["O", 0.8555, 0.5, 0.3577], ["O", 0.6419, 0.2938, 0.8819], ["N", 0.0321, 0.1875, 0.832], ["La", 0.2716, 0.2173, 0.5065], ["O", 0.2446, 0.6615, 0.3431], ["O", 0.6277, 0.7202, 0.3177], ["La", 0.5671, 0.9311, 0.7278], ["La", 0.1932, 0.8398, 0.3103], ["O", 0.9422, 0.3484, 0.6123], ["O", 0.4049, 0.9128, 0.282], ["O", 0.1789, 0.1387, 0.4168], ["O", 0.6306, 0.6321, 0.4904], ["La", 0.8282, 0.8008, 0.2822], ["La", 0.7783, 0.2796, 0.3691], ["La", 0.2234, 0.3535, 0.8781], ["O", 0.3209, 0.8651, 0.4661], ["O", 0.8642, 0.2205, 0.455], ["Al", 0.8064, 0.0309, 0.3221], ["O", 0.3575, 0.567, 0.2614], ["N", 0.6193, 0.2817, 0.628], ["La", 0.4464, 0.7974, 0.5293], ["O", 0.8824, 0.961, 0.3548], ["O", 0.7506, 0.5032, 0.8174], ["N", 0.9503, 0.925, 0.5959], ["La", 0.6382, 0.7193, 0.6621], ["La", 0.9925, 0.1475, 0.412], ["O", 0.5664, 0.3015, 0.7434], ["O", 0.1523, 0.0995, 0.7542], ["O", 0.4111, 0.9496, 0.6706], ["N", 0.382, 0.2923, 0.6758], ["O", 0.7356, 0.9299, 0.6897], ["O", 0.5876, 0.7836, 0.5868], ["La", 0.6981, 0.8186, 0.4067], ["O", 0.6377, 0.9698, 0.8108], ["La", 0.9368, 0.9706, 0.7062], ["La", 0.4684, 0.6353, 0.8089], ["N", 0.4355, 0.3863, 0.5728], ["N", 0.2977, 0.6005, 0.4941], ["La", 0.2157, 0.3061, 0.7331], ["La", 0.4327, 0.2339, 0.3945], ["La", 0.8456, 0.4469, 0.8901], ["O", 0.0886, 0.2961, 0.5104], ["La", 0.7941, 0.9841, 0.8566], ["Al", 0.0104, 0.3628, 0.4722], ["La", 0.6584, 0.1781, 0.8124], ["H", 0.086, 0.9608, 0.2272], ["H", 0.0858, 0.5306, 0.2313], ["H", 0.1797, 0.3356, 0.2231], ["H", 0.338, 0.5706, 0.2259], ["H", 0.4257, 0.8149, 0.845], ["H", 0.0943, 0.9709, 0.8958], ["H", 0.2498, 0.1293, 0.8606], ["H", 0.6452, 0.6834, 0.8861]]}, "definitions": "The barrier for holes is the channel's valence edge less the insulator's, and that for electrons is the insulator's conduction edge less the channel's. By our own rule, the glass's valence edge passes over one filled level for every 20 anions, which in oxides usually puts it 0.2 to 0.7 eV under the highest, and with nitrogen can put it further. Its conduction edge passes over up to as many empty levels that are spread over fewer than ten atoms.", "notes_on_the_results": {"why_null": "Most of this design's stacks have no gap, so charge can cross their interfaces and pin the line-up. The mean barriers are left null, as are those of each stack with no gap."}, "run_times": ["r²SCAN and HSE06 on the channel in our DFT code, 2 runs (3 to 12 atoms): 17 to 235 s each on 16 vCPUs (AMD EPYC, Intel Xeon).", "melt, quench and vibrations of the glass with PET-MAD, 6 runs (99 atoms): 1,739 to 2,345 s each on 4 vCPUs (AMD EPYC).", "r²SCAN relaxation of the glass in our DFT code, 6 runs (99 atoms): 188 to 431 s each on 16 vCPUs (AMD EPYC).", "levels of the glass in our DFT code, once with HSE06 and twice with dielectric-dependent PBE0, 6 runs (99 atoms): 230 to 363 s each on 16 vCPUs (AMD EPYC).", "melt and quench of the film with PET-MAD, 16 runs (150 atoms): 1,892 to 2,724 s each on 4 vCPUs (AMD EPYC).", "relaxation of the sheet on the film with PET-MAD and D3, 16 runs (186 atoms): 389 to 907 s each on 4 vCPUs (AMD EPYC).", "r²SCAN+rVV10 relaxation of the stack in our DFT code, 16 runs (186 atoms): 154 to 288 s each on 16 vCPUs (AMD EPYC, Intel Xeon)."]}